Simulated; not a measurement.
{"formula": "CeRh3B", "space_group": "Pm-3m", "property": "relaxed structure and formation energy", "method": {"name": "r²SCAN", "program": "dft", "known_error": "On alloys and other crystals with few anions or none in our tests, it missed measured formation enthalpies by 0.05 eV per atom and volumes by 1.5% on average."}, "notes": ["A learned potential took the relaxation's first steps, and DFT finished it. No distortion of lower symmetry was looked for, except any that an order of spins or orbitals brings, so the crystal may be unstable against one.", "The hull is built from a list of measured and predicted phases of these elements, in the same method. Most of those were relaxed by a learned potential and then loosely by DFT, which in a few left the potential's cell as it was.", "In our tests the cohesive energies of 22 transition metals missed by 0.4 eV per atom on average, and a compound carries its elements' errors in proportion.", "The states at the Fermi level are averaged over about 0.1 eV.", "The formation energy is relative to fcc Ce, fcc Rh and α-rhombohedral B.", "Our list of phases has no other structure of this formula, so none was compared.", "r²SCAN leaves the 4f electron of trivalent Ce at the Fermi level, which can make an insulator a metal. A partly filled 4f shell has several states in r²SCAN, and a calculation can end in one that is up to 0.1 eV per atom above the lowest."], "caution": "Some of these results are doubtful; see the notes after them.", "structure": {"cell": {"a": 4.208}, "sites": [["Ce", "1a", 0, 0, 0], ["Rh", "3c", 0, 0.5, 0.5], ["B", "1b", 0.5, 0.5, 0.5]], "relaxed_in": "r²SCAN", "before_relaxation": {"source": "a measured one from the Crystallography Open Database", "space_group": "Pm-3m", "cell": {"a": 4.176}, "sites": [["Ce", "1a", 0, 0, 0], ["Rh", "3c", 0, 0.5, 0.5], ["B", "1b", 0.5, 0.5, 0.5]]}}, "values": {"formation_energy_eV_per_atom": -0.798, "energy_above_hull_meV_per_atom": 0, "cohesive_energy_eV_per_atom": 6.09, "band_gap_eV": 0.0, "states_at_fermi_level_per_eV_per_atom": 0.81, "unenhanced_sommerfeld_coefficient_mJ_per_K2_per_mol_of_atoms": 1.91, "density_g_per_cm3": 10.24, "volume_Å3_per_atom": 14.9, "magnetic_order": "ferromagnetic", "kind_of_order_is_decided_in_this_method": false, "net_moment_μB_per_formula_unit": 0.17, "dimensions_of_bonding": 3, "is_polar": false, "nearest_neighbours_Å": {"Rh–B": 2.1, "Ce–Rh": 2.98}, "neighbours": {"Ce": "12 Rh at 2.98 Å [cuboctahedron]", "Rh": "2 B at 2.10 Å (180° apart), 4 Ce at 2.98 Å and 8 Rh at 2.98 Å", "B": "6 Rh at 2.10 Å [BRh₆ octahedron]"}, "lowest_mixture_of_other_formulas": [{"formula": "Ce3Rh9B2", "space_group": "P-3m1", "share_of_atoms": 0.7, "formation_energy_eV_per_atom": -0.811, "structure_is_from": "Alexandria"}, {"formula": "CeRh3B2", "space_group": "P6/mmm", "share_of_atoms": 0.3, "formation_energy_eV_per_atom": -0.761, "structure_is_from": "the Materials Project"}], "energy_above_that_mixture_meV_per_atom": -2}, "measured": ["Measured at an unlisted temperature: a = 4.176 Å (Malik et al., Pramana, 1984; COD 1511032). The relaxed volume is 2.3% larger.", "Measurements find no magnetic order, down to about 2 K, by magnetic susceptibility, on a polycrystal (Joshi et al., arXiv:0909.0460, 2009).", "The measured Sommerfeld coefficient is about 10 mJ/K² per mole of formula units, below 10 K, from the heat capacity, on a polycrystal (Joshi et al., arXiv:0909.0460, 2009).", "Measured: volume 14.56 Å³/atom (diffraction)."], "notes_on_the_results": {"notes": ["The relaxed crystal is itself among the listed phases, one from the Materials Project, and the Materials Project or the COD lists a sample in its space group.", "The magnetic order is undecided, since the lowest states are too close to rank with confidence. DFT often gives a metal weak moments that the real one lacks, so this one's may not be real."]}, "run_times": {"relaxation_and_ground_state": ["r²SCAN single point, 8 runs: from 8 s (5 atoms, 128 k-points, spin-polarised) to 79 s (10 atoms, 432 k-points, spin-polarised, light settings) on 4 vCPUs, summing to 3.4 min.", "r²SCAN single point (10 atoms, 686 k-points, spin-polarised): 83 s on 16 vCPUs (AMD EPYC).", "r²SCAN relaxation (5 atoms, 500 k-points, spin-polarised, 4 steps): 26 s on 4 vCPUs (AMD EPYC).", "r²SCAN single point with band energies (5 atoms, 1,372 k-points, bands at 118 k-points, spin-polarised): 41 s on 4 vCPUs (AMD EPYC).", "Together these used 40 vCPU-minutes."]}}